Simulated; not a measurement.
{"formula": "DyPtSb", "space_group": "F-43m", "property": "self-trapping of a carrier as a small polaron", "of": {"carrier": "electron"}, "method": {"name": "r²SCAN supercell at one k-point, searched from several distortions in PBEsol, with the carrier's self-interaction avoided by taking its energy from an orbital of the distorted, neutral cell and its forces from a run with a twentieth of it", "program": "VASP 6.6.1, with our DFT code for the permittivities", "known_error": "In 34 cases in oxides and halides, of which only three were free holes, it agreed with measurement on whether a carrier traps itself."}, "notes": ["A starting distortion around a single atom was calculated for Pt and Dy, and for no other element. The 4f shell of Dy is frozen, so the electron can't go into it here. If it does in the real crystal, it is trapped more deeply.", "The values leave out spin–orbit coupling.", "The remaining notes are on the crystal's structure and ground state.", "Dy is calculated as trivalent, with its 4f electrons held in the core, so their moment and levels are left out. Its PAW file is pslibrary's, regenerated with an added f projector that was set by agreement with VASP.", "The ground state's band edges weren't searched for again with spin–orbit coupling, so its gap with that may be too wide. The ground state's two gaps alone don't show whether spin–orbit coupling has inverted the bands.", "With spin–orbit coupling a gap in r²SCAN is usually too narrow, unless the bands are inverted, so it needn't be nearer the real one than the gap without.", "The ground state's values with spin–orbit coupling are our DFT code's without it, plus the changes that VASP finds in r²SCAN, since our DFT code can't add it with our PAW files that hold 4f electrons in the core."], "caution": "The crystal's structure or ground state is in some doubt; see the notes after the results.", "values": {"trapping_energy_eV": 0.0}, "structure": {"cell": {"a": 6.568}, "sites": [["Dy", "4a", 0, 0, 0], ["Pt", "4c", 0.25, 0.25, 0.25], ["Sb", "4b", 0.5, 0.5, 0.5]], "relaxed_in": "r²SCAN", "starting_structure": "a calculated one from the Materials Project"}, "ground_state": {"method": "r²SCAN", "program": "our DFT code", "energy_above_hull_meV_per_atom": 0, "magnetic_order_without_4f_moments": "none"}, "notes_on_the_results": {"notes": ["The supercell has 48 atoms, and its images lie 11.4 Å apart. In that cell, at one mean-value k-point, away from Γ, VASP relaxed two starting distortions with PBEsol, in which none bound the electron, and then the likeliest of them with r²SCAN. In r²SCAN, at that k-point, the undistorted cell's lowest empty orbital is 58% on Pt, 31% on Dy and 11% on Sb, counting only what lies within spheres about the atoms, which would miss much of it if it is s-like.", "No self-trapped electron was found. From the likeliest starting structure it spread too far to count as localised in both functionals, even when the forces that it exerts on the atoms were artificially increased. So the trapping energy is given as 0. A large polaron, wider than the cell, isn't ruled out.", "The remaining notes are on the crystal's structure and ground state.", "Without spin–orbit coupling, a narrow gap in r²SCAN of a compound of Sb, Te, Hg or Tl can be too wide as well as too narrow."]}, "run_times": {"this_property": ["Our DFT code, r²SCAN single point (3 atoms, 5×5×5 k-mesh): 4 s on 4 vCPUs (AMD EPYC).", "Our DFT code, r²SCAN DFPT Γ-point phonons, permittivity and Born charges with their ground state (3 atoms, 8×8×8 k-mesh, 10×10×10 non-uniform k-mesh for the field's response in a reduced basis): 2.3 min on 4 vCPUs (AMD EPYC)."]}}